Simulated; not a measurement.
{"formula": "Ag2PuS3", "space_group": "Immm", "property": "relaxed structure and formation energy", "method": {"name": "r²SCAN", "program": "dft", "known_error": "On compounds of Pa to Cm in our tests, with or without rVV10, it missed over 50 measured formation enthalpies by 0.07 to 0.08 eV per atom and 147 volumes by 2.2% on average."}, "notes": ["A learned potential took the relaxation's first steps, and DFT finished it. No distortion of lower symmetry was looked for, except any that an order of spins or orbitals brings, so the crystal may be unstable against one.", "The values with spin–orbit coupling rest on a further run, with no atom moved and the spins started along c. All the others leave it out. With Pa to Cm we haven't tested the coupling's effect on the formation energy against measurement, and it can differ much between functionals and between programs.", "The hull is built from a list of measured and predicted phases of these elements, in the same method. Most of those were relaxed by a learned potential and then loosely by DFT, which in a few left the potential's cell as it was.", "In our tests the cohesive energies of 22 transition metals missed by 0.4 eV per atom on average, and a compound carries its elements' errors in proportion.", "In our tests the cohesive energies of Th to Cm missed by up to 1 eV per atom.", "The density takes Pu's mass number as 244.", "The states at the Fermi level are averaged over about 0.1 eV.", "A label such as S1 counts that element's sites, in the structure's order.", "Our list of phases has no other structure of this formula, so none was compared.", "A partly filled 5f shell has several states in r²SCAN, and a calculation can end in one that is up to 0.1 eV per atom above the lowest, with another gap and another ranking of the magnetic orders.", "The moments on plutonium are the spins alone, without the orbital moment, which opposes the spin and is usually as large or larger. The real moments on plutonium, and their order, may be quite different, or they may vanish. With five 5f electrons plutonium's real moment is about 1 μB at most, and with six it is zero, so a larger spin here doesn't mean a larger real moment.", "Plutonium has no stable isotope, so this crystal is radioactive.", "r²SCAN puts the filled 5f levels of plutonium too high and the empty ones too low, which can close a gap, and then makes its magnetic order unreliable.", "r²SCAN can give a metal moments that are too large, or that the real one lacks, and can choose the wrong order."], "caution": "Some of these results are doubtful; see the notes after them.", "structure": {"cell": {"a": 4.07, "b": 5.395, "c": 11.346}, "sites": [["Ag", "4i", 0, 0, 0.3419], ["Pu", "2a", 0, 0, 0], ["S", "2d", 0.5, 0, 0.5], ["S", "4j", 0.5, 0, 0.1612]], "relaxed_in": "r²SCAN", "before_relaxation": {"source": "a calculated one from the Alexandria database", "space_group": "Immm", "cell": {"a": 4.052, "b": 5.396, "c": 11.311}, "sites": [["Ag", "4i", 0, 0, 0.3405], ["Pu", "2a", 0, 0, 0], ["S", "2d", 0.5, 0, 0.5], ["S", "4j", 0.5, 0, 0.1615]]}}, "values": {"formation_energy_eV_per_atom": -0.961, "energy_above_hull_meV_per_atom": 17, "cohesive_energy_eV_per_atom": 3.94, "band_gap_eV": 0.0, "states_at_fermi_level_per_eV_per_atom": 0.46, "unenhanced_sommerfeld_coefficient_mJ_per_K2_per_mol_of_atoms": 1.09, "density_g_per_cm3": 7.41, "volume_Å3_per_atom": 20.76, "magnetic_order": "ferromagnetic", "kind_of_order_is_decided_in_this_method": false, "net_moment_μB_per_formula_unit": 4.08, "formation_energy_with_spin_orbit_eV_per_atom": -0.964, "band_gap_with_spin_orbit_eV": 0.0, "states_at_fermi_level_with_spin_orbit_per_eV_per_atom": 0.51, "dimensions_of_bonding": 3, "is_polar": false, "nearest_neighbours_Å": {"Ag–S": 2.7, "Pu–S": 2.7}, "neighbours": {"Ag": "6 S (2 at 2.70, 2 at 2.71 and 2 at 2.89 Å) [AgS₆ octahedron, angles 87 to 97°]", "Pu": "6 S (2 at 2.70 and 4 at 2.74 Å) [PuS₆ octahedron, angles 84 to 96°]", "S1": "2 Pu at 2.70 Å and 4 Ag at 2.71 Å", "S2": "4 Ag (2 at 2.70 and 2 at 2.89 Å) and 2 Pu at 2.74 Å"}, "shortest_distances_of_other_pairs_Å": {"Ag–Ag": 3.59, "Ag–Pu": 3.83}, "lowest_mixture_of_other_formulas": [{"formula": "Ag2S", "space_group": "Cmcm", "share_of_atoms": 0.5, "formation_energy_eV_per_atom": -0.125, "structure_is_from": "the Materials Project"}, {"formula": "Pu3S5", "space_group": "Pnma", "share_of_atoms": 0.333, "formation_energy_eV_per_atom": -2.052, "structure_is_by_analogy": true}, {"formula": "PuS3", "space_group": "P2_1/m", "share_of_atoms": 0.167, "formation_energy_eV_per_atom": -1.395, "structure_is_by_analogy": true}], "energy_above_that_mixture_meV_per_atom": 17}, "notes_on_the_results": {"notes": ["Through its 6 S, Ag shares edges with 7 Ag and 5 Pu, and corners with 4 Ag (Ag–S–Ag 179 to 180°) and 2 Pu. Through its 6 S, Pu shares edges with 10 Ag and 2 Pu, and corners with 4 Ag and 2 Pu (Pu–S–Pu 180°).", "The formation energy is relative to fcc Ag, distorted δ-Pu (not its usual form, antiferromagnetic in r²SCAN, unlike the real metal) and orthorhombic S₈.", "The magnetic order is undecided, since the lowest states are too close to rank with confidence."]}, "run_times": {"relaxation_and_ground_state": ["The learned potential PET-OMat, first guess at the structure, which DFT may not use (6 atoms): 7 s on 4 vCPUs (AMD EPYC).", "r²SCAN single point, 7 runs (6 atoms, spin-polarised): from 28 s (72 k-points) to 2.0 min (576 k-points, light settings) on 4 vCPUs (Intel Xeon), summing to 7.2 min.", "r²SCAN single point, 8 runs (spin-polarised): from 19 s (12 atoms, 180 k-points, light settings) to 4.5 min (24 atoms, 144 k-points, light settings) on 16 vCPUs (Intel Xeon), summing to 12 min.", "r²SCAN relaxation (6 atoms, 320 k-points, spin-polarised, 6 steps): 67 s on 16 vCPUs (Intel Xeon).", "r²SCAN single point with band energies, 3 runs (6 atoms, 768 k-points, spin-polarised): from 37 s (bands at 15 k-points) to 54 s (bands at 307 k-points) on 16 vCPUs (Intel Xeon), summing to 2.3 min.", "r²SCAN single point with density of states (6 atoms, 147 k-points, 1,176-point k-mesh for the density of states, spin-polarised): 32 s on 16 vCPUs (Intel Xeon).", "r²SCAN+SOC single point with density of states (6 atoms, 147 k-points, 1,176-point k-mesh for the density of states): 96 s on 16 vCPUs (Intel Xeon).", "Together these used 5.2 vCPU-hours."]}}